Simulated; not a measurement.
{"formula": "KCo2In9", "space_group": "P6/mmm", "property": "magnetic moments under pressure", "method": {"name": "r²SCAN, from cells of slightly less and more volume with the shape and atoms relaxed, at 0 K", "program": "dft", "known_error": "In our tests of r²SCAN on three strongly magnetic metals, the net moment's fall with pressure was within 12% of the measured one in two of them, but three times too small in YFe₂, and in 29 crystals whose d ln m/d ln V was 1 or more, another meta-GGA found no magnetic order in half, and typically differed by a factor of two in the rest."}, "notes": ["The remaining notes are on the crystal's structure and ground state.", "r²SCAN puts the magnetic metals Cr, Fe and Co too low in energy beside many of their compounds, so one that has been made can seem unstable, most of all where that element is among its competing phases."], "caution": "The crystal's structure or ground state is in some doubt; see the notes after the results.", "structure": {"cell": {"a": 8.751, "c": 4.232}, "sites": [["K", "1a", 0, 0, 0], ["Co", "2c", "1/3", "2/3", 0], ["In", "3f", 0.5, 0, 0], ["In", "6m", 0.2097, 0.4194, 0.5]], "relaxed_in": "r²SCAN", "starting_structure": "a measured one from the Crystallography Open Database"}, "values": {"log_moment_slope_with_log_volume": 9.48, "hydrostatic_bulk_modulus_GPa": 52.3}, "ground_state": {"method": "r²SCAN", "program": "dft", "energy_above_hull_meV_per_atom": 1, "magnetic_order": "antiferromagnetic"}, "notes_on_the_results": {"notes": ["With 2% less and more volume (steps of 0.02 in ln V), and the shape and atoms relaxed, in the same magnetic order, the pressure changes by +1.10 and −0.99 GPa, which is a bulk modulus of 52.3 GPa. Each 1% of volume changes a by 0.29% and c by 0.41%.", "The integral of the spin density's size, which is 0.17 μB per atom, changes by −20.94% when squeezed and by +16.98% when stretched, so d ln m/d ln V is 9.48.", "The remaining notes are on the crystal's structure and ground state.", "Only some starts reach its moments, and DFT often gives such a metal moments that the real one lacks, so this one's may not be real."]}, "run_times": {"this_property": ["r²SCAN relaxation in a fixed cell, 5 runs (24 atoms, 6×6×6 k-mesh, spin-polarised): from 36 s (1 step) to 99 s (3 steps) on 16 vCPUs (AMD EPYC), summing to 5.1 min."]}}